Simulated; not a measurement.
{"formula": "Co2ZrGa", "space_group": "Fm-3m", "property": "orbital make-up of the electronic states", "method": {"name": "r²SCAN, with Löwdin's projections of the states", "program": "our DFT code", "known_error": "In our tests on 61 crystals, our DFT code and VASP agreed within 0.05 eV on a centre and 1 point on a share nine times in ten, but another choice of orbitals often changes a share by 10 to 60% of itself, and typically moves a centre by 0.1 eV, or by 0.3 for an early metal's d and 0.7 for a metal's p."}, "notes": ["Our DFT code projects the states on free atoms' orbitals, made orthogonal by Löwdin's method, and our own script averages over energy, so counts and shares are approximate.", "A shell's centre is the mean energy of the middle 80% of its filled states, over all its element's atoms, and its marks are the means around their 10% and 90% points. Its count includes its share of the bonds, so a formally empty shell has one too.", "Energies are from the Fermi level, and states are counted down to −12 eV, or −17 for Zr 4d, Ga 4s and Ga 4p. A shell may have gaps between its marks, so its centre is a mean and needn't be a level. Weight in a distant band can pull a mark far out, and the centre too.", "Densities of states are of both spins, and are converged to about 5%, except beside narrow peaks and in dips. Those at the Fermi level are averaged over about 0.1 eV, so beside a steep edge they take in its tail.", "The rest of the states lies in shells that aren't named, such as most elements' outer s, or in no orbital, as between the atoms. Most metals' empty p shells aren't projected on, so their neighbours' counts and shares take in part of that weight.", "The remaining notes are on the crystal's structure and ground state.", "r²SCAN can give a metal moments that are too large, or that the real one lacks, and can choose the wrong order."], "caution": "The crystal's structure or ground state is in some doubt; see the notes after the results.", "values": {"filled_shells": {"Co 3d": {"electrons_per_atom": 7.8, "centre_eV": -2.24, "lower_mark_eV": -3.8, "upper_mark_eV": -1.2}, "Zr 4d": {"electrons_per_atom": 3.3, "centre_eV": -2.79, "lower_mark_eV": -5.8, "upper_mark_eV": -1.1}, "Ga 4s": {"electrons_per_atom": 1.2, "centre_eV": -7.55, "lower_mark_eV": -8.8, "upper_mark_eV": -3.5}, "Ga 4p": {"electrons_per_atom": 2.6, "centre_eV": -3.4, "lower_mark_eV": -5.4, "upper_mark_eV": -1.1}}, "states_at_the_fermi_level_per_eV_per_atom": 0.25, "mean_states_per_eV_per_atom_in_ranges_from_the_fermi_level": {"−1.5 to 0 eV": 0.86, "−0.3 to 0 eV": 0.24, "0 to 0.3 eV": 0.3, "0 to 1.5 eV": 0.56}, "shares_at_the_fermi_level_percent": {"Co 3d": 50, "Zr 4d": 22, "Ga 4p": 17, "Ga 4s": 1, "the rest": 10}, "states_at_the_fermi_level_per_eV_per_atom_of_its_element": {"Co 3d": 0.25, "Zr 4d": 0.22, "Ga 4s": 0.009, "Ga 4p": 0.17}}, "structure": {"cell": {"a": 6.067}, "sites": [["Co", "8c", 0.25, 0.25, 0.25], ["Zr", "4a", 0, 0, 0], ["Ga", "4b", 0.5, 0.5, 0.5]], "relaxed_in": "r²SCAN", "starting_structure": "a calculated one from the Materials Project"}, "ground_state": {"method": "r²SCAN", "program": "our DFT code", "energy_above_hull_meV_per_atom": 0, "magnetic_order": "antiferromagnetic"}, "notes_on_the_results": {"notes": ["Within 1.5 eV of the Fermi level the density of states, per eV and atom and averaged over about 0.1 eV, is highest (2.43) at −1.35 eV. Within 1.5 eV of the Fermi level it is lowest (0.23) at −0.20 eV.", "The remaining notes are on the crystal's structure and ground state.", "In its magnetic order, a distortion strains the crystal by up to 2.3%, which is averaged out in the structure that is given."]}, "run_times": {"this_property": ["Our DFT code, r²SCAN single point with density of states (8 atoms, 384 k-points, 2,475-point k-mesh for the density of states, spin-polarised): 29 s on 16 vCPUs (AMD EPYC)."]}}